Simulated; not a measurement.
{"formula": "Ba3NBr3", "space_group": "C2/m", "property": "refractive index and optical absorption", "method": {"name": "r²SCAN+rVV10 by independent particles, moved to HSE06's gap, without excitons, local fields, phonons or spin–orbit coupling", "program": "dft", "known_error": "In our tests on 54 crystals with direct gaps over 1.2 eV, it missed the refractive index measured below the gap by 3% on average, while Abbe numbers were about a quarter too high, and absorption near the edge was often only half the measured."}, "notes": ["The onsets share the error of HSE06's gap. In our tests on 150 semiconductors to which it gave 1 to 4 eV, HSE06 missed the measured gap by 0.3 eV on average, and was up to about 1 eV too narrow in ionic ones.", "The remaining notes are on the crystal's structure and ground state.", "The gap in r²SCAN+rVV10 is typically 20 to 30% too narrow, by our tests."], "structure": {"cell": {"a": 9.061, "b": 13.647, "c": 8.1, "beta": 101.88}, "sites": [["Ba", "4i", 0.1044, 0, 0.3297], ["Ba", "8j", 0.2042, 0.3563, 0.2245], ["N", "4i", 0.174, 0, 0.6506], ["Br", "4g", 0, 0.166, 0], ["Br", "4h", 0, 0.2557, 0.5], ["Br", "4i", 0.3895, 0, 0.1463]], "relaxed_in": "r²SCAN+rVV10", "starting_structure": "a calculated one from the Open Quantum Materials Database"}, "values": {"refractive_index_at_long_wavelengths": 1.93, "electronic_permittivity": 3.73, "refractive_index_at_589_nm": 2.01, "refractive_index_at_589_nm_by_polarisation": {"at 30° from c": 1.93, "at 42° from a": 2.02, "along b": 2.08}, "birefringence_at_long_wavelengths": 0.11, "birefringence_at_589_nm": 0.151, "abbe_number": null, "onset_of_direct_absorption_at_1_per_μm_eV": 2.96, "onset_above_band_gap_eV": 0.44, "onset_of_direct_absorption_at_10_per_μm_eV": 3.6, "direct_absorption_at_589_nm_per_μm": 0, "efficiency_of_an_ideal_solar_cell_0.5_μm_thick_by_direct_absorption_percent": 5.1}, "ground_state": {"method": "r²SCAN+rVV10", "program": "dft", "energy_above_hull_meV_per_atom": 7, "magnetic_order": "none"}, "notes_on_the_results": {"notes": ["Every transition is moved up by 0.65 eV, which makes the least direct gap 2.64 eV, as in HSE06. The band gap in HSE06 is 2.52 eV, and without phonons nothing is absorbed between the two.", "The transition across r²SCAN+rVV10's least direct gap, at Γ, is forbidden or nearly so: its Kane energy 2|p|²/m is under 0.01 eV. The first transition at that point whose mean Kane energy is 1 eV or more lies 1.96 eV higher.", "Direct absorption that is under 1 per μm, but can still matter in a thick piece, begins at the least direct gap of 2.64 eV.", "Some polarisation reaches 1 per μm at 2.79 eV, and at 3.31 eV all of them do, a spread of 0.52 eV. The first polarisation lies along b and the last at 23° from c, 90° apart.", "Up to 10 eV, the mean ε₂, smoothed by 0.1 eV, has a peak of 5.1 at 7.9 eV.", "The mean index rises by 0.0745 from 656 to 486 nm, for an Abbe number of 13.6, which doesn't count, since the crystal absorbs at or near those wavelengths.", "Sunlight (AM1.5G) offers 5.9 mA/cm² above the band gap of 2.52 eV, of which a film 500 nm thick on a mirror, with no reflection at its front, absorbs 2.5 by direct transitions. With only the radiative loss of a perfect absorber with that gap, a film's efficiency would be 5.1%."]}, "run_times": {"this_property": ["HSE06 single point with band energies (14 atoms, 3×3×3 k-mesh, bands at 6 k-points): 38 s on 16 vCPUs (Intel Xeon).", "r²SCAN+rVV10 single point with independent-particle optics (14 atoms, 36 k-points, 170 bands, k·p interpolation between the k-points): 96 s on 4 vCPUs (Intel Xeon).", "r²SCAN+rVV10 single point with independent-particle optics (14 atoms, 36 k-points, 1 k-point for the optics, 59 empty bands): 88 s on 4 vCPUs (Intel Xeon).", "Together these used 22 vCPU-minutes."]}}